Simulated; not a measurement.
{"formula": "PaH2Te", "space_group": "Pmmn", "property": "magnetic ground state among collinear orders", "method": {"name": "r²SCAN", "program": "dft", "known_error": "On compounds of Ce, Yb and the actinides in our tests, it told rightly whether a magnet has a net moment or is an antiferromagnet in 29 of 41, and gave moments to 30 of 43 that have no magnetic order. Its competing phases and elements may have used any of our builds. Put on one zero, their energies agreed within 0.13 meV per atom in nine of ten, but about one magnetic run in fifty ended in another state."}, "notes": ["The moments are spins alone, and a site's is that within a sphere whose radius is about 0.4 of its atom's shortest bond.", "The values with spin–orbit coupling rest on a further run, with no atom moved and the spins started along c. All the others leave it out.", "The polarisation is averaged over about 0.1 eV.", "Few compounds of Pa have been made, so a missing competing phase is likelier than usual.", "A partly filled 5f shell has several states in r²SCAN, and a calculation can end in one that is up to 0.1 eV per atom above the lowest, with another gap and another ranking of the magnetic orders. In our tests, r²SCAN's volumes for metals with moments on uranium, plutonium or americium ran from 6% too small to 15% too large.", "r²SCAN can give a metal moments that are too large, or that the real one lacks, and can choose the wrong order."], "caution": "Some of these results are doubtful; see the notes after them.", "values": {"magnetic_order": "ferromagnetic", "kind_of_order_is_decided_in_this_method": false, "net_moment_μB_per_formula_unit": 1.0, "magnetisation_T": 0.19, "site_moments_μB": {"Pa": 0.7, "Te": -0.04}, "spin_polarisation_at_fermi_level_percent": 100, "whole_band_gap_of_the_insulating_spin_eV": 1.14, "with_spin_orbit": {"sizes_of_spin_moments_μB": {"Pa": 0.66}, "net_spin_moment_μB_per_formula_unit": 0.97}, "without_it_on_the_same_k_points": {"sizes_of_spin_moments_μB": {"Pa": 0.7}, "net_spin_moment_μB_per_formula_unit": 1.0}, "list_of_orders": [{"order": "parallel spins", "energy_meV_per_magnetic_atom": 0}, {"order": "spins opposed in none of the Pa–Pa pairs at 3.82 Å, all at 5.29 Å, none at 6.06 Å and all at 6.57 Å", "energy_meV_per_magnetic_atom": 1.9}, {"order": "spins opposed in 1/4 of the Pa–Pa pairs at 3.82 Å, all at 5.29 Å, half at 6.06 Å and all at 6.57 Å", "energy_meV_per_magnetic_atom": 15.3}, {"order": "spins opposed in half of the Pa–Pa pairs at 3.82 Å, all at 5.29 Å, all at 6.06 Å and all at 6.57 Å", "energy_meV_per_magnetic_atom": 23}]}, "structure": {"origin_choice": 2, "cell": {"a": 3.893, "b": 6.058, "c": 5.287}, "sites": [["Pa", "2a", 0.25, 0.25, 0.1214], ["H", "4e", 0.25, 0.5589, 0.8965], ["Te", "2b", 0.25, 0.75, 0.3782]], "relaxed_in": "r²SCAN", "starting_structure": "a guess, made by putting other elements into another crystal's structure, and relaxing or resizing it with learned potentials"}, "ground_state": {"method": "r²SCAN", "program": "dft", "energy_above_hull_meV_per_atom": 0}, "notes_on_the_results": {"notes": ["By their coarse meshes of k-points, the list's energies can be several meV off.", "The moments on protactinium are the spins alone, without the orbital moment, which opposes the spin and is usually as large or larger. The real moments on protactinium, and their order, may be quite different, and in many such metals they vanish.", "The magnetic order is undecided, since the lowest states are too close to rank with confidence. One of them has opposed spins and no net moment, and the values are for another. The pairs that Te bridges at over 140° are Pa–Te–Pa at 6.57 Å (180°).", "This is the lowest state found from 12 collinear starts. The list's distances and energies, per Pa, are from rougher runs with fewer k-points, on the structure relaxed from parallel spins. With the full k-points, and relaxed only where that promised a gain, the best other state lies 1.7 meV per Pa higher. The list leaves out further states, from +25 up.", "It is a half-metal, with its gap in the minority spin. DFT can miss strong correlation in the 5f bands of protactinium, so the real states at the Fermi level may be quite different.", "The ground state's bands, in r²SCAN, touch or overlap only slightly, and that functional can close a real gap.", "Spin–orbit coupling takes the ground state's density of states at the Fermi level from 0.09 to 0.13 per eV per atom."]}}